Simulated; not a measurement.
{"formula": "Zr2RuSi2", "space_group": "C2/m", "property": "Bader charges", "method": {"name": "r²SCAN, with Bader's analysis of the density", "program": "our DFT code", "known_error": "In our tests on over 100 crystals, our DFT code's and VASP's mean charges of an element differed by 0.01 e in the median, and by about 0.3 e at most, in perchlorates, where our DFT code's match a calculation with all the electrons."}, "notes": ["Sites are numbered by element in the order of the structure's list, and are given only where an element's atoms differ by 0.05 e or more.", "A Bader charge is not an oxidation state: in a salt it's usually smaller, and in an alloy it also counts how the atoms share the space.", "Our own script averages the atoms' charges, and gives any maximum of the density on a bond between two like atoms of a non-metal or metalloid to those atoms.", "Electrons between the atoms, as in an electride, count as an atom's unless the density has a maximum there."], "values": {"mean_charges_e": {"Zr": 1.48, "Ru": -1.37, "Si": -0.79}, "charges_of_unlike_sites_e": {"Zr1": 1.57, "Zr2": 1.38, "Si1": -0.23, "Si2": -1.36}, "mean_basin_volumes_Å3": {"Zr": 14.9, "Ru": 19.5, "Si": 17.8}}, "structure": {"cell": {"a": 10.059, "b": 4.011, "c": 9.551, "beta": 118.36}, "sites": [["Zr", "4i", 0.0049, 0, 0.1787], ["Zr", "4i", 0.1849, 0, 0.5997], ["Ru", "4i", 0.2763, 0, 0.1265], ["Si", "4i", 0.3585, 0, 0.9282], ["Si", "4i", 0.4845, 0, 0.6215]], "relaxed_in": "r²SCAN", "starting_structure": "a calculated one from the Alexandria database"}, "ground_state": {"method": "r²SCAN", "program": "our DFT code", "energy_above_hull_meV_per_atom": 19, "magnetic_order": "none"}, "run_times": {"this_property": ["Our DFT code, r²SCAN single point with Bader charges (10 atoms, 540 k-points): 22 s on 16 vCPUs (AMD EPYC)."]}}